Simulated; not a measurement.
{"property": "hyperfine couplings of a paramagnetic defect, as ESR and ENDOR would see them", "host": "polar orthorhombic HfO₂", "formula": "HfO2", "defect": "Sc on a site of Hf", "symbol": "Sc_Hf", "charge": 0, "spin_S": "1/2", "method": "Every coupling is calculated by DFT, and not measured, in the plane-wave PAW program VASP 6.6.1 (a patched build), with the tensors as in Szász, Hornos, Marsman and Gali (Phys. Rev. B 88, 075202). Each is under its method's name: the screened hybrid HSE06; DD-PBE0, an unscreened hybrid with a share of 1/ε∞ = 0.212 of exact exchange (with ε∞ from r²SCAN in our DFT code); the meta-GGA r²SCAN; or the GGA PBEsol. With less exact exchange a trapped carrier tends to spread further. The cell has 144 sites, on r²SCAN's lattice from our DFT code, with the Γ point alone, a cutoff of 400 eV and the PAW files Hf_sv, O and Sc_sv. The starting structure and the spin came from an earlier search over sites, shapes and spins, in r²SCAN and HSE06 in our DFT code. HSE06 relaxed it at that spin, aiming at forces under 0.05 eV/Å. Each method was then made self-consistent at that one structure and spin, from HSE06's orbitals. The contact term includes VASP's perturbative term for the core's polarisation at O and Sc, which VASP finds with a GGA's potential in every method. It leaves out the frozen core's polarisation at Hf. No quadrupole coupling is given for Hf, as the field gradient there depends too much on the PAW file or on spin–orbit coupling. The calculation is scalar-relativistic, with no spin–orbit coupling, and so has no g shift and no orbital term. It has no vibrations either. Nuclear spins, moments and abundances are from EasySpin's table, after Stone (IAEA INDC(NDS)-0658 and 0650).", "lab_check": "For nuclei other than transition-metal guests' own, the method passed its check against 73 measured couplings of 45 centres: HSE06's median error in a coupling's size was 7%, with 65 within 30%. DD-PBE0's was 7%, r²SCAN's 10% and PBEsol's 19%. HSE06's median error in 16 measured quadrupole couplings' sizes was 8%, and 58 of 71 centres had the point group of their source's model. Signs weren't checked, and many of the measured values were read from abstracts or from others' tables. Another 8 measured centres have no finished calculation.", "known_error": "In tests in HSE06 on a few centres, the largest coupling of the atom with the most spin changed by up to 7% in a cell twice as large (5 centres, in SiC, AlN, Si₃N₄ and HfO₂), by up to 3% with a higher cutoff and finer grids (9 centres), and by under 1% when relaxed further (10). In the first two of those tests, weaker couplings changed by up to 11% and 6%. All of those were at the Γ point. For five more centres in smaller cells of InGaZnO₄, In₂O₃ and ZnO, three of them at a mean-value point, the higher cutoff and finer grids changed none by over 4%. In narrower gaps the spin reaches further, and the errors are larger: for Se⁺ in Si, in PBEsol, 512 sites on a mesh changed the nearest Si's coupling by about 20%, and a weaker one by over a factor of two. Each PAW file was tested on a few small radicals or free ions, against all-electron X2C in PySCF in the same functional, with the coupling's operator by our own code. Each isotope below has VASP's error in a for the worst test with s-like spin, and for the worst with pure p or d spin, whose a comes from polarisation alone, where there was such a test. Those errors are percentages of the all-electron HSE06 value, and a positive one lies on the side away from zero. With p or d spin, much of r²SCAN's and PBEsol's difference from HSE06 in a is this error in the core's treatment, so b and the atoms' spins compare the functionals more fairly. The field gradients weren't tested in that way. Quadrupole couplings of B, Zn, Ga, Ge and In may be somewhat off. Searching 61 defects again, with three times the random moves, found a lower state at 7 of their 183 stable charges (4%).", "definitions": "Couplings are for H = S·A·I, with the state's whole spin S, and include the sign of the isotope's magnetic moment. The isotropic part a is the contact term. The axial part b is half of the dipolar principal value of largest size, so an axial tensor has a + 2b along its axis and a − b across it. At g = 2, 28.0 MHz splits a line by 1 mT. Vzz is the electric field gradient's principal value of largest size, and η is |Vxx − Vyy|/|Vzz|. In the methods other than HSE06, b and Vzz are from the principal values whose axes lie nearest to HSE06's. An atom's spin is the net spin, in electrons, of all the space that is nearer to it than to any other atom, so a vacancy's is shared among its neighbours. The parts by angular momentum are those within its PAW sphere, which misses much of a diffuse orbital and can take in some of a neighbour's. Places are in Å from the defect's middle. They and the axes are in the Cartesian frame of the primitive cell below. A small v is a vacancy.", "notes": ["The search met a lower state, at this charge or another, in which the host had rearranged further or another defect had formed. That state wasn't taken as a start.", "In the search for starts this host's cell held electrons even around isovalent Zr, so a weakly held electron may be partly the host's own."], "structure_in_HSE06": {"in_words": "One Sc lies on a 7-fold site of Hf, with 7 O at 2.11 to 2.31 Å.", "atoms_as_element_x_y_z_spin": ["Sc 0.00 0.00 0.00 -0.01", "O -1.47 0.89 1.22 0.00", "O 1.19 1.28 1.23 0.00", "O 1.04 1.30 -1.34 0.00", "O 1.65 -1.14 -0.80 0.04", "O -0.97 -1.75 -0.82 0.82", "O 0.48 -1.12 1.79 0.01", "O -1.65 0.88 -1.35 0.02"]}, "spin_on_all_atoms_by_element": {"HSE06": {"Hf": -0.03, "O": 1.04, "Sc": -0.01}, "DD-PBE0": {"Hf": -0.03, "O": 1.04, "Sc": -0.01}, "r²SCAN": {"Hf": -0.03, "O": 1.04, "Sc": -0.01}, "PBEsol": {"Hf": -0.03, "O": 1.04, "Sc": -0.01}}, "isotopes": {"⁴⁵Sc": {"I": "7/2", "γ/2π_MHz/T": 10.359, "Q_barn": -0.22, "natural_abundance_percent": 100.0, "tests_on_radicals": {"with pure d spin": {"all_electron_a_in_HSE06_MHz": -230, "VASP's_error_percent": {"HSE06": 3, "r²SCAN": -24, "PBEsol": 4}}, "with s-like spin": {"all_electron_a_in_HSE06_MHz": 1569, "VASP's_error_percent": {"HSE06": -4, "r²SCAN": 1, "PBEsol": -4}}, "VASP's_error_in_b_in_HSE06_percent": 13}}, "¹⁷O": {"I": "5/2", "γ/2π_MHz/T": -5.774, "Q_barn": -0.0256, "natural_abundance_percent": 0.038, "tests_on_radicals": {"with s-like spin": {"all_electron_a_in_HSE06_MHz": -275, "VASP's_error_percent": {"HSE06": 3, "r²SCAN": 15, "PBEsol": 6}}, "with pure p spin": {"all_electron_a_in_HSE06_MHz": -58.8, "VASP's_error_percent": {"HSE06": 5, "r²SCAN": 69, "PBEsol": 19}}, "VASP's_error_in_b_in_HSE06_percent": 2}}, "¹⁷⁷Hf": {"I": "7/2", "γ/2π_MHz/T": 1.728, "Q_barn": 3.37, "natural_abundance_percent": 18.6, "tests_on_radicals": {"with pure d spin": "none", "with s-like spin": {"all_electron_a_in_HSE06_MHz": 511, "VASP's_error_percent": {"HSE06": 10, "r²SCAN": 10, "PBEsol": 12}}, "VASP's_error_in_b_in_HSE06_percent": -7}}}, "about_the_shells": "No symmetry was imposed on the runs. The approximate point group has those of the crystal's operations that keep the nearby atoms within 0.07 Å (0.2 Å in a flexible network, if its bonds match), and the main spins and their couplings within 15%, in HSE06 or on a mesh if one was run. Spins and tensors are averaged over it, since the supercell and its k-point often have less symmetry than the defect. Where they split like nuclei by more than that, the group found is too low. A shell is the nuclei of one element that lie about as far from the defect's middle and whose principal values match within about 5% of the largest, by symmetry or by chance. Its values are their mean, and its place, neighbours and axis are those of one of them. Only the defect's own atoms, those with the most spin and the most strongly coupled are given, and none that lies nearly as close to the defect's image in the next cell. The values are for one frozen structure, whose spin can be gathered on fewer atoms than ESR finds. A real centre that hops or tunnels between like distortions shows their average, and one on another of the host's sites may differ.", "approximate_point_group": "C1", "shells": [{"nucleus": "⁴⁵Sc", "count": 1, "role": "the defect's own", "place_Å": "0.00 0.00 0.00", "from_the_nearest_atom_with_the_most_spin_Å": 2.16, "neighbours": "7 O at 2.11 to 2.31 Å", "spin_on_each_atom": {"HSE06": -0.01, "DD-PBE0": -0.011, "r²SCAN": -0.012, "PBEsol": -0.01}, "spin_in_its_sphere_in_HSE06": {"s": -0.001, "p": -0.002, "d": -0.01}, "isotropic_a_MHz": {"HSE06": -14.6, "DD-PBE0": -13.9, "r²SCAN": -16.3, "PBEsol": -9.83}, "core's_part_of_a_in_HSE06_MHz": 1.46, "axial_b_MHz": {"HSE06": -0.31, "DD-PBE0": -0.32, "r²SCAN": -0.27, "PBEsol": -0.26}, "principal_values_in_HSE06_MHz": [-15.2, -14.4, -14.1], "axis_of_b_in_HSE06": "0.87 -0.31 0.37", "quadrupole_coupling_eQVzz/h_MHz": {"HSE06": 9.69, "DD-PBE0": 9.56, "r²SCAN": 8.97, "PBEsol": 7.77}, "η_in_HSE06": 0.72}, {"nucleus": "¹⁷O", "count": 1, "role": "the one with the most spin in HSE06", "place_Å": "-0.97 -1.75 -0.82", "neighbours": "1 Sc at 2.16 Å and 2 Hf at 2.24 to 2.25 Å", "spin_on_each_atom": {"HSE06": 0.821, "DD-PBE0": 0.799, "r²SCAN": 0.715, "PBEsol": 0.54}, "spin_in_its_sphere_in_HSE06": {"s": 0.012, "p": 0.662}, "isotropic_a_MHz": {"HSE06": -47.4, "DD-PBE0": -43.8, "r²SCAN": -87.3, "PBEsol": -21.9}, "core's_part_of_a_in_HSE06_MHz": 105, "axial_b_MHz": {"HSE06": -123, "DD-PBE0": -120, "r²SCAN": -108, "PBEsol": -79.8}, "principal_values_in_HSE06_MHz": [-293, 75.9, 74.9], "axis_of_b_in_HSE06": "0.74 -0.55 0.38", "quadrupole_coupling_eQVzz/h_MHz": {"HSE06": -14.0, "DD-PBE0": -13.6, "r²SCAN": -11.9, "PBEsol": -8.08}, "η_in_HSE06": 0.06}, {"nucleus": "¹⁷O", "count": 1, "place_Å": "-3.48 -1.14 -0.79", "from_the_nearest_atom_with_the_most_spin_Å": 2.59, "neighbours": "3 Hf at 2.03 to 2.21 Å", "spin_on_each_atom": {"HSE06": 0.077, "DD-PBE0": 0.084, "r²SCAN": 0.101, "PBEsol": 0.116}, "spin_in_its_sphere_in_HSE06": {"s": 0.002, "p": 0.07}, "isotropic_a_MHz": {"HSE06": -13.0, "DD-PBE0": -12.3, "r²SCAN": -17.4, "PBEsol": -8.61}, "core's_part_of_a_in_HSE06_MHz": 11.4, "axial_b_MHz": {"HSE06": -13.5, "DD-PBE0": -14.6, "r²SCAN": -17.1, "PBEsol": -18.2}, "principal_values_in_HSE06_MHz": [-40.1, 0.65, 0.42], "axis_of_b_in_HSE06": "1.00 0.02 0.01", "quadrupole_coupling_eQVzz/h_MHz": {"HSE06": 2.1, "DD-PBE0": 2.08, "r²SCAN": 1.98, "PBEsol": 1.81}, "η_in_HSE06": 0.64}, {"nucleus": "¹⁷O", "count": 1, "place_Å": "1.65 -1.14 -0.80", "from_the_nearest_atom_with_the_most_spin_Å": 2.68, "neighbours": "2 Hf at 2.02 to 2.11 Å and 1 Sc at 2.16 Å", "spin_on_each_atom": {"HSE06": 0.038, "DD-PBE0": 0.043, "r²SCAN": 0.064, "PBEsol": 0.086}, "spin_in_its_sphere_in_HSE06": {"s": 0.001, "p": 0.035}, "isotropic_a_MHz": {"HSE06": -5.61, "DD-PBE0": -5.45, "r²SCAN": -9.34, "PBEsol": -4.5}, "core's_part_of_a_in_HSE06_MHz": 5.64, "axial_b_MHz": {"HSE06": -6.9, "DD-PBE0": -7.7, "r²SCAN": -10.8, "PBEsol": -13.4}, "principal_values_in_HSE06_MHz": [-19.4, 1.41, 1.18], "axis_of_b_in_HSE06": "0.91 0.42 0.06", "quadrupole_coupling_eQVzz/h_MHz": {"HSE06": -0.97, "DD-PBE0": -0.91, "r²SCAN": -0.74, "PBEsol": -0.55}, "η_in_HSE06": 0.95}, {"nucleus": "¹⁷⁷Hf", "count": 1, "place_Å": "-2.75 -2.87 -0.02", "from_the_nearest_atom_with_the_most_spin_Å": 2.25, "neighbours": "7 O at 2.03 to 2.25 Å", "spin_on_each_atom": {"HSE06": -0.011, "DD-PBE0": -0.011, "r²SCAN": -0.011, "PBEsol": -0.009}, "spin_in_its_sphere_in_HSE06": {"p": -0.001, "d": -0.011}, "isotropic_a_MHz": {"HSE06": -14.8, "DD-PBE0": -14.4, "r²SCAN": -14.5, "PBEsol": -11.4}, "axial_b_MHz": {"HSE06": -0.7, "DD-PBE0": -0.67, "r²SCAN": -0.6, "PBEsol": -0.36}, "principal_values_in_HSE06_MHz": [-16.2, -14.6, -13.5], "axis_of_b_in_HSE06": "0.73 0.63 -0.28"}, {"nucleus": "¹⁷⁷Hf", "count": 1, "place_Å": "-0.39 -2.84 -2.68", "from_the_nearest_atom_with_the_most_spin_Å": 2.24, "neighbours": "7 O at 2.03 to 2.24 Å", "spin_on_each_atom": {"HSE06": -0.01, "DD-PBE0": -0.009, "r²SCAN": -0.01, "PBEsol": -0.007}, "spin_in_its_sphere_in_HSE06": {"p": -0.001, "d": -0.01}, "isotropic_a_MHz": {"HSE06": -15.4, "DD-PBE0": -14.8, "r²SCAN": -14.7, "PBEsol": -11.1}, "axial_b_MHz": {"HSE06": 0.32, "DD-PBE0": 0.29, "r²SCAN": 0.25, "PBEsol": 0.0}, "principal_values_in_HSE06_MHz": [-15.9, -15.6, -14.8], "axis_of_b_in_HSE06": "0.39 0.84 -0.37"}, {"nucleus": "¹⁷O", "count": 1, "place_Å": "-2.14 -1.82 -3.30", "from_the_nearest_atom_with_the_most_spin_Å": 2.74, "neighbours": "3 Hf at 2.04 to 2.16 Å", "spin_on_each_atom": {"HSE06": 0.025, "DD-PBE0": 0.026, "r²SCAN": 0.029, "PBEsol": 0.031}, "spin_in_its_sphere_in_HSE06": {"s": 0.001, "p": 0.023}, "isotropic_a_MHz": {"HSE06": -5.29, "DD-PBE0": -5.01, "r²SCAN": -5.94, "PBEsol": -3.46}, "core's_part_of_a_in_HSE06_MHz": 3.76, "axial_b_MHz": {"HSE06": -4.77, "DD-PBE0": -4.95, "r²SCAN": -5.27, "PBEsol": -5.1}, "principal_values_in_HSE06_MHz": [-14.8, -0.58, -0.47], "axis_of_b_in_HSE06": "0.36 -0.04 0.93", "quadrupole_coupling_eQVzz/h_MHz": {"HSE06": 2.38, "DD-PBE0": 2.34, "r²SCAN": 2.22, "PBEsol": 2.01}, "η_in_HSE06": 0.68}, {"nucleus": "¹⁷O", "count": 1, "place_Å": "-1.65 0.88 -1.35", "from_the_nearest_atom_with_the_most_spin_Å": 2.77, "neighbours": "3 Hf at 2.10 to 2.19 Å and 1 Sc at 2.31 Å", "spin_on_each_atom": {"HSE06": 0.02, "DD-PBE0": 0.021, "r²SCAN": 0.023, "PBEsol": 0.022}, "spin_in_its_sphere_in_HSE06": {"s": 0.001, "p": 0.019}, "isotropic_a_MHz": {"HSE06": -4.01, "DD-PBE0": -3.57, "r²SCAN": -3.84, "PBEsol": -0.94}, "core's_part_of_a_in_HSE06_MHz": 3.1, "axial_b_MHz": {"HSE06": -4.01, "DD-PBE0": -4.11, "r²SCAN": -4.27, "PBEsol": -3.72}, "principal_values_in_HSE06_MHz": [-12.0, -0.03, 0.03], "axis_of_b_in_HSE06": "-0.38 0.92 -0.10", "quadrupole_coupling_eQVzz/h_MHz": {"HSE06": -1.46, "DD-PBE0": -1.49, "r²SCAN": -1.55, "PBEsol": -1.43}, "η_in_HSE06": 0.35}], "agreement_between_methods": {"about": "Each is against HSE06. The overlap is 1 − Σ|s − s′|/Σ(|s| + |s′|) over all atoms, and is 1 where their spins are the same. The counts and the mean are over the shells above that have a principal value of 5 MHz or more in HSE06, and the mean is of the changes' sizes, in the principal value whose axis lies nearest to that of HSE06's largest. DD-PBE0 has nearly HSE06's share of exact exchange in this host, so their agreement is little test.", "DD-PBE0": {"overlap_of_the_atoms'_spins": 0.98, "shells_with_the_same_sign_of_a": "8 of 8", "same_strongest_shell": true, "mean_change_in_the_largest_principal_value_percent": 3}, "r²SCAN": {"overlap_of_the_atoms'_spins": 0.9, "shells_with_the_same_sign_of_a": "8 of 8", "same_strongest_shell": true, "mean_change_in_the_largest_principal_value_percent": 15}, "PBEsol": {"overlap_of_the_atoms'_spins": 0.73, "shells_with_the_same_sign_of_a": "8 of 8", "same_strongest_shell": true, "mean_change_in_the_largest_principal_value_percent": 29}}, "host_crystal": {"space_group": "Pca2_1", "primitive_cell_Å": ["0.0000 5.0301 0.0000", "0.0000 0.0000 5.0588", "5.2461 0.0000 0.0000"], "supercell_matrix": [[-2, 1, -1], [1, -2, -1], [-1, -2, 1]], "nearest_image_Å": 12.4}, "run_times": ["a rough start in PBEsol or PBEsol+U, an HSE06 relaxation, and the couplings in HSE06 and then in the three other methods, in VASP (144 atoms): 5,870 s on 16 vCPUs (AMD EPYC)."]}